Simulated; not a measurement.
{"formula": "NiCrO3", "space_group": "P-1", "property": "band gap", "method": {"name": "HSE06, without phonons or spin–orbit coupling", "program": "dft", "known_error": "In our tests on 44 magnetic insulators of 3d metals, HSE06 missed the measured gap, mostly an edge of absorption, by 0.7 eV on average, and was usually too wide."}, "notes": ["Whether the gap is direct is judged in the zone of the magnetic cell, which is twice as large as the crystal's primitive cell and folds its bands.", "The remaining notes are on the crystal's structure and ground state.", "r²SCAN+U can choose the wrong magnetic order, or give one to a crystal that really has none.", "With a U, an order of the d orbitals can distort a crystal far more than it really does."], "caution": "The crystal's structure or ground state is in some doubt; see the notes after the results.", "values": {"band_gap_eV": 2.0, "gap_type": "indirect", "least_direct_gap_eV": 2.08, "sizes_of_the_largest_moments_within_atomic_spheres_μB": {"Cr": 1.67, "Ni": 1.67}}, "structure": {"cell": {"a": 4.885, "b": 4.925, "c": 5.286, "alpha": 91.77, "beta": 115.54, "gamma": 118.78}, "sites": [["Ni", "2i", 0.2043, 0.3487, 0.0562], ["Cr", "2i", 0.2006, 0.8385, 0.548], ["O", "2i", 0.0094, 0.9499, 0.7363], ["O", "2i", 0.2963, 0.5664, 0.7317], ["O", "2i", 0.3168, 0.7725, 0.2602]], "relaxed_in": "r²SCAN+U (U = 2.4 eV on Ni and 1 eV on Cr)", "starting_structure": "a calculated one from the Open Quantum Materials Database"}, "ground_state": {"method": "r²SCAN+U", "program": "dft", "energy_above_hull_meV_per_atom": 41, "band_gap_eV": 0.7, "magnetic_order": "antiferromagnetic", "kind_of_order_is_decided_in_this_method": false}, "notes_on_the_results": {"notes": ["The remaining notes are on the crystal's structure and ground state.", "The crystal's relaxation began in space group R-3 with 10 atoms in the primitive cell, and didn't keep that symmetry.", "The magnetic order is undecided, since the states that were compared may fill their orbitals differently.", "Against the structure on which the magnetic orders were first compared, the lowest one's relaxation strains the crystal by up to 2.6% and shifts atoms by up to 0.07 Å."]}, "run_times": {"this_property": ["HSE06 single point with band energies (20 atoms, 48 k-points, bands at 6 k-points, spin-polarised): 39 s on 16 vCPUs (AMD EPYC)."]}}